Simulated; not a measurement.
{"formula": "Li2PtF6", "space_group": "P4_2/mnm", "property": "spin–orbit splittings at the band edges", "method": {"name": "r²SCAN with spin–orbit coupling", "program": "dft", "known_error": "In our tests on 11 semiconductors with no atom heavier than tellurium, r²SCAN's split-off energies were typically 5% under the measured ones (in Carrier and Wei, arXiv:cond-mat/0403409), while its gaps are usually too narrow, and its spin splittings have had only one test against measurement (Sakano et al., arXiv:1205.3005)."}, "notes": ["The bands, and so the gap, were made self-consistent with spin–orbit coupling, with no atom moved.", "The crystal has an inversion, which with time reversal keeps every level twofold, so no band's spins are split.", "The remaining notes are on the crystal's structure and ground state.", "In our tests on compounds of Rh, Ir, Pd, Pt or Au with oxygen or a halogen, the gap in r²SCAN was typically 30 to 50% narrower than HSE06's, which may itself be too wide.", "With spin–orbit coupling a gap in r²SCAN is usually too narrow, so it needn't be nearer the real one than the gap without."], "structure": {"cell": {"a": 4.624, "c": 9.117}, "sites": [["Li", "4e", 0, 0, 0.3366], ["Pt", "2a", 0, 0, 0], ["F", "4f", 0.2973, 0.2973, 0], ["F", "8j", 0.3063, 0.3063, 0.3379]], "relaxed_in": "r²SCAN", "starting_structure": "a calculated one from the Materials Project"}, "values": {"r²SCAN_gap_without_the_coupling_eV": 3.09, "r²SCAN_gap_with_the_coupling_eV": 2.93, "valence_top_at": "Γ", "conduction_bottom_at": "M", "valence_spin_splitting_meV": 0, "valence_spin_splitting_coefficient_α_eV_Å": 0, "conduction_spin_splitting_meV": 0, "conduction_spin_splitting_coefficient_α_eV_Å": 0}, "ground_state": {"method": "r²SCAN", "program": "dft", "energy_above_hull_meV_per_atom": 0, "magnetic_order": "none"}, "notes_on_the_results": {"notes": ["Without the coupling, neither edge is a threefold level that lies clear of the other bands, so no split-off energy is given.", "The remaining notes are on the crystal's structure and ground state.", "The crystal's relaxation began in space group P2_1/c with 18 atoms in the primitive cell, and ended within 0.03 Å of the higher symmetry of space group P4_2/mnm."]}, "run_times": {"this_property": ["r²SCAN+SOC single point with band energies (18 atoms, 48 k-points, with a search for the band edges over many further k-points): 20 s on 16 vCPUs (AMD EPYC)."]}}